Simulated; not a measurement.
{"step": "AlH3* → AlH2* + H*", "face": "RhAl(110)", "about": "Part of a network of reactions for the thermal atomic layer deposition of RhAl on itself. The slab was cut from the crystal at rev-vdW-DF2's lattice (a = 2.990 Å), and is 6.4 Å thick, with its lowest 50% of atoms held and Al and Rh outermost. In rev-vdW-DF2 it had the lowest surface energy of 8 endings of 5 low-index faces that aren't polar, each in its smallest cell, at chemical potentials midway between those of the film's equilibria with its two neighbouring solids. In rev-vdW-DF2's tests of this slab with Cl, CO and an adatom, a finer k-mesh than the energies' moved an energy of adsorption by up to 0.04 eV (2.3%), a wider cell (where the site was the same) by 0.009 eV (0.5%), and more held layers by 0.06 eV (3.7%), where the percentages are of those energies' mean size.", "method": "Plane-wave PAW DFT in our DFT code. rev-vdW-DF2 made the structures and vibrations, from starts that learned potentials proposed, and r²SCAN+rVV10, optB88-vdW and RPBE are single points on those structures. optB88-vdW is close kin to rev-vdW-DF2, so their agreement shows little, and RPBE has no dispersion, so it binds large fragments too weakly. A star marks what is adsorbed. Each fragment is alone in its cell on a clean face, where a film that grows is crowded and rough. Energies are electronic, with no zero-point energy unless they say so. The slab is Al32Rh32, with its lowest 32 atoms held, in a cell of 1.01 nm² by 22.5 Å, with a dipole correction. Its k-mesh is 2×2 shifted for structures and 3×3 for energies, which are extrapolated from a Gaussian smearing of 0.2 eV. Each energy had a search for lower electronic states. rev-vdW-DF2's also tested for a magnet, and the other methods have spin only where it found one. Wavenumbers are with the slab held still, so by the reduced mass the stretch of a bond to one of its atoms is too low, by up to about half where that atom is much the lighter. Reactants and products are each at their lowest found, and apart, from runs that aren't among those timed here. Free molecules and solids were relaxed in rev-vdW-DF2 too, in cells and meshes of their own, and each method has one cutoff for them and the slab. Atoms count as bonded within 1.22 times the sum of their covalent radii plus 0.1 Å, and hollows of different stacking aren't told apart.", "search": "The learned potential PET-MAD began 18 scans and 40 guesses with the bonds half made, and refined the lowest, which it also tried at 24 other places. Another learned potential climbed from 32 copies of the lowest tops. DFT tried 1 of the lowest paths, and a lower one may exist. Moves between sites and conformers are taken to be faster than the step. One calculator jumped between all these structures, which is the likely cause of any warning on its trajectory's energy.", "known_errors": ["Against 15 barriers of small molecules on Ru, Rh, Ir and NiAl, derived from measurements (three are those of functionals that match molecular beams, one of them RPBE), the mean absolute error was 0.41 eV (46% of the mean size) in rev-vdW-DF2, 0.50 (55%) in r²SCAN+rVV10, 0.35 (39%) in optB88-vdW and 0.16 (18%) in RPBE. On average rev-vdW-DF2 put the 7 from the gas 0.56 eV (77%) too low, the 5 splittings on the surface 0.29 eV (31%) too low and the 3 recombinations 0.28 eV (22%) too high. In rev-vdW-DF2, 29 differences between them of over 0.2 eV (0.87 on average) were 58% off, and 86% had the right sign. So rev-vdW-DF2 missed our pass mark (0.2 eV and 25%, with differences under 50% off and 85% right in sign). RPBE met it. Trends between faces are barely tested. No measured case had a halogen, a precursor or a large ligand, or was on Mo or a silicide.", "In all 26 whole reactions that were checked against tabulated enthalpies (of metal halides, carbonyls and RuO₄), all four methods put the way from the gaseous precursor to the film too far uphill, by a mean 1.6 to 1.9 eV a molecule (47% to 57% of the mean size). Their spread doesn't show this error, and how it's shared among the steps is unknown.", "A random 162 steps were searched again on PET-MAD alone, about three times as hard and from another seed. In rev-vdW-DF2 its top was over 0.1 eV lower (about 14% of a typical barrier) in 24, and that much higher in 11. Only 10 of the lower ones were converged saddles that lead to the products, and those were at most 0.5 eV lower.", "As a test of the program alone, VASP made r²SCAN+rVV10 single points on the same structures for 1099 steps of smaller fragments without spin. Its barriers differed from our DFT code's by a mean 0.004 eV (0.6% of their mean size), and by at most 0.03."], "outcome": "The top is a saddle that was converged on DFT's forces, with a negative curvature along its mode. DFT relaxations from its two sides gave the structures before and after it. Those could stop at 0.05 eV/Å, so either may be a shelf and no true minimum.", "top_above_the_reactants_eV": {"rev-vdW-DF2": 0.03, "r²SCAN+rVV10": 0.03, "optB88-vdW": 0.04, "RPBE": 0.04, "range": "0.01 eV, of values near zero (0.01 eV without RPBE)"}, "top_above_the_free_molecule_eV": {"rev-vdW-DF2": -3.22, "r²SCAN+rVV10": -3.69, "optB88-vdW": -3.0, "RPBE": -2.71, "range": "0.98 eV, 31% of their mean size (0.69 eV without RPBE)", "signs": "agree"}, "reaction_energy_eV": {"rev-vdW-DF2": -0.12, "r²SCAN+rVV10": -0.1, "optB88-vdW": -0.11, "RPBE": -0.09, "range": "0.03 eV, 29% of their mean size (0.02 eV without RPBE)", "signs": "agree"}, "rates": {"about": "By transition-state theory, at kT/h over the highest in free energy of the top and the two sides, with no tunnelling, diffusion or count of equivalent paths. Where two fragments meet, a constant is per site, and is to be multiplied by both coverages. The adsorbate's atoms vibrate harmonically on a rigid slab, with imaginary modes and those under 50 cm⁻¹ raised to that, which understates the entropy of what is loosely bound.", "°C": [200, 300, 400], "forward": {"rev-vdW-DF2_zero_point_change_to_the_top_eV": -0.04, "rev-vdW-DF2_prefactor_over_the_top_at_300_°C_per_s": "7.2e+12", "log10_rate_constant_per_s": {"rev-vdW-DF2": [12.9, 12.9, 13.0], "r²SCAN+rVV10": [12.9, 12.9, 12.9], "optB88-vdW": [12.8, 12.9, 12.9], "RPBE": [12.8, 12.9, 12.9], "range": [0.1, 0.0, 0.1], "range_without_RPBE": [0.1, 0.0, 0.1]}}, "backward": {"rev-vdW-DF2_zero_point_change_to_the_top_eV": -0.02, "rev-vdW-DF2_prefactor_over_the_top_at_300_°C_per_s": "1.6e+13", "log10_rate_constant_per_s": {"rev-vdW-DF2": [11.9, 12.2, 12.4], "r²SCAN+rVV10": [12.0, 12.3, 12.4], "optB88-vdW": [11.9, 12.2, 12.4], "RPBE": [12.0, 12.3, 12.5], "range": [0.1, 0.1, 0.1], "range_without_RPBE": [0.1, 0.1, 0.0]}}, "from_the_gas": {"about": "Of an ideal gas that is trapped at every collision, and then either leaves or takes this step, on 15 sites a nm².", "collisions_per_site_and_s_at_10_Pa": [15000.0, 13000.0, 12000.0], "log10_chance_per_collision": {"rev-vdW-DF2": [0.0, 0.0, 0.0], "r²SCAN+rVV10": [0.0, 0.0, 0.0], "optB88-vdW": [0.0, 0.0, 0.0], "RPBE": [0.0, 0.0, 0.0], "range": [0.0, 0.0, 0.0], "range_without_RPBE": [0.0, 0.0, 0.0]}}}, "in_rev-vdW-DF2": {"apart": {"AlH3*": "Al to 2 Al and 2 Rh; H to 1 Rh (×2)", "AlH2*": "Al to 2 Al and 2 Rh; H to 1 Rh", "H*": "H to 1 Al and 2 Rh"}, "along_the_path": {"before": {"eV_against_the_top_on_the_structures_mesh": -0.03, "parting_Al1–H4_Å": 2.02, "bonded": "Al to 2 Al and 2 Rh; H to 1 Rh (×2)"}, "top": {"eV_against_the_top_on_the_structures_mesh": 0.0, "parting_Al1–H4_Å": 2.45, "bonded": "Al to 2 Al and 2 Rh; H to 1 Rh (×2)"}, "after": {"eV_against_the_top_on_the_structures_mesh": -0.1, "parting_Al1–H4_Å": 3.09, "bonded": "Al to 2 Al and 2 Rh; H to 1 Rh; H to 2 Rh"}}, "at_the_top": {"bonds_to_the_slab_Å": {"Al1–Rh(s)": [2.42, 2.45], "Al1–Al(s)": [2.93, 2.96], "H2–Rh(s)": [1.65], "H4–Rh(s)": [1.65]}, "own_bonds_Å": {"Al1–H2": 2.0, "Al1–H3": 1.58}, "bader_charge_e": 0.72, "bader_charges_e": {"Al1": 1.9, "H2": -0.3, "H3": -0.69, "H4": -0.19}, "work_function_eV": {"clean": 5.05, "with_it": 4.91}, "d_band_centre_of_the_bonded_atoms_when_clean_eV": -1.61, "largest_move_of_a_slab_atom_Å": 0.18, "wavenumbers_cm-1": "331i 106 193 218 246 321 412 497 637 1713 1730 1908", "structure_Å": "Al1 0.00 0.00 1.89; H2 -1.18 -1.59 1.59; H3 0.02 0.07 3.47; H4 1.06 2.14 1.33; Al(s) -1.84 1.25 -0.08; Al(s) 1.76 -1.29 -0.06; Rh(s) -0.92 -1.26 0.00; Rh(s) 0.85 1.22 -0.02"}}, "notes": ["No barrier was sought between the gas and its adsorbed state."], "run_times": ["a search for a fragment's poses with the learned potential PET-MAD (68 atoms): 106 s on 16 vCPUs (AMD EPYC).", "a search for a step's saddles with the learned potential PET-MAD (68 atoms): 343 s on 16 vCPUs (AMD EPYC).", "rev-vdW-DF2 search for a saddle and its ends in our DFT code, with the learned potential PET-MAD choosing the steps (68 atoms): 379 s on 16 vCPUs (Intel Xeon).", "rev-vdW-DF2 relaxation of a slab in our DFT code (64 atoms): 21 s on 16 vCPUs (AMD EPYC).", "rev-vdW-DF2 single point on a slab in our DFT code, with a search for lower electronic states, 3 runs (64 to 68 atoms): 12 to 372 s each on 16 vCPUs (AMD EPYC, Intel Xeon).", "r²SCAN+rVV10 single point on a slab in our DFT code, with a search for lower electronic states, 2 runs (64 to 68 atoms): 55 to 242 s each on 16 vCPUs (AMD EPYC, Intel Xeon).", "optB88-vdW single point on a slab in our DFT code, with a search for lower electronic states, 2 runs (64 to 68 atoms): 19 to 24 s each on 16 vCPUs (AMD EPYC).", "RPBE single point on a slab in our DFT code, with a search for lower electronic states, 2 runs (64 to 68 atoms): 16 to 31 s each on 16 vCPUs (AMD EPYC).", "searches for saddles and their ends with a learned potential, and not DFT (68 atoms): 15 s on one shared H100.", "rev-vdW-DF2 force constants of an adsorbate by finite differences in our DFT code (68 atoms): 640 s on 16 vCPUs (Intel Xeon)."]}